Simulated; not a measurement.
{"material": "amorphous Si₅₁P₂₆Li₂₃ oxide", "family": "silicate glasses and oxynitrides", "design": {"base": "Si", "second": "Li", "second_percent": 23, "third": "P", "third_percent": 26, "fourth": null, "fourth_percent": 0, "nitrogen": 0}, "nominal_atomic_percent": {"Li": 8.26, "O": 64.09, "P": 9.34, "Si": 18.31}, "method": "One cell of this glass, which learned potentials quenched from the melt and DFT then relaxed. One cell's values scatter about the glass's. Springs kept the hot anions from pairing. So fast a quench leaves more disorder than a real glass has, and the composition may really crystallise or unmix. VASP then calculated the cells in r²SCAN+rVV10 at one k-point, without spin. A cell counts as relaxed if no force is over 0.15 eV/Å. A learned potential proposes how the ions follow a strain or a field, and directions in which it slides are pinned. That can leave one cell's modulus a fifth too high. The moduli are Voigt's averages, an upper bound. Neighbours are counted within 1.32 times the cation's usual distance to its three nearest anions, and their means are over the cations. The mean bond length averages each kind of bond's median. The formation energy is from the elements' crystals and molecules, whose runs had their own cutoff and k-meshes, with no correction. The electrons' responses are plain r²SCAN's. The spectrum is of independent electrons on a finer mesh, with the empty bands raised by HSE06's shift. Tauc's line is fitted where α is 30,000 to 200,000 per cm, and no gap is given where it ends well below the cells' lowest transitions. The index is at 633 nm, from ε∞ in a finite field, with that spectrum's dispersion.", "check_against_measurements": {"summary": "Against measurements on dense films and bulk glasses of oxides and oxynitrides, this method's mean error, and its root-mean-square error in a change, were: density 1% low and 5% (45 cases); Young's modulus 18% low and 21% (29 cases); index 1% high and 3% (34 cases); dielectric constant κ 3% low and 37% (76 cases); Tauc gap 13% low and 23% (31 cases, and 1 with no value). Over amorphous materials of all sorts, they were 1% high and 2% for 50 bond lengths, and 1% high and 13% for 53 coordination numbers. No formation energy or thermal conductivity was compared.", "properties": {"density": {"bar": "met", "least_change_taken_as_resolved": "12%"}, "Young's modulus": {"bar": "missed, with an error in a change of 21% (23% among films), against a bar of 11% and 64% for predicting no change", "least_change_taken_as_resolved": "26%"}, "refractive index": {"bar": "missed, with an error in a change of 4.1% among films, against a bar of 3.5% and 19% for predicting no change", "least_change_taken_as_resolved": "7%"}, "dielectric constant κ": {"bar": "missed, with an error in a change of 37% (45% among films), against a bar of 15% and 90% for predicting no change", "least_change_taken_as_resolved": "45%"}, "Tauc gap": {"bar": "missed, with an error in a change of 23%, against a bar of 9% and 39% for predicting no change", "least_change_taken_as_resolved": "26%"}, "mean bond length": {"bar": "missed, with an error in a change of 2.7% among films, against a bar of 2% and 22% for predicting no change", "least_change_taken_as_resolved": "4%"}, "mean coordination number": {"bar": "missed, with an error in a change of 13% (15% among films), against a bar of 10% and 69% for predicting no change", "least_change_taken_as_resolved": "17%"}}}, "atoms_in_the_cell": {"Li": 8, "O": 65, "P": 10, "Si": 18}, "density_g_per_cm3": 2.27, "youngs_modulus_gpa": 45.748, "mean_coordination": 3.972, "mean_bond_length_angstrom": 1.677, "formation_energy_ev_per_atom": -2.685, "static_dielectric_constant": 4.662, "refractive_index": 1.481, "tauc_gap_ev": 7.295, "bulk_modulus_gpa": 29.084, "shear_modulus_gpa": 18.479, "electronic_dielectric_constant": 2.169, "hse06_gap_between_levels_at_gamma_ev": 6.324, "failures": [], "structure_from_the_learned_potential": {"cubic_cell_side_angstrom": 11.14, "positions_angstrom": {"Li": [[5.984, 0.71, 7.399], [8.343, 5.185, 9.007], [10.492, 4.954, 5.192], [7.637, 7.446, 7.585], [9.054, 7.416, 4.474], [8.295, 10.3, 8.569], [3.697, 0.607, 9.165], [1.231, 1.601, 0.485]], "O": [[1.474, 6.577, 3.351], [9.43, 2.371, 0.97], [8.769, 3.396, 8.436], [4.495, 1.955, 7.968], [3.677, 1.64, 1.802], [9.906, 9.449, 8.878], [1.959, 8.135, 5.202], [6.926, 9.148, 7.916], [3.078, 4.977, 1.908], [1.686, 0.223, 1.805], [1.518, 9.245, 0.158], [1.123, 10.429, 6.148], [4.893, 10.896, 5.88], [9.41, 0.091, 4.894], [4.933, 9.094, 4.029], [5.672, 5.555, 1.405], [9.82, 2.284, 6.443], [7.549, 3.206, 2.13], [7.002, 0.416, 9.125], [8.684, 9.239, 3.163], [5.025, 0.987, 10.636], [2.978, 6.183, 7.427], [4.903, 7.801, 8.177], [6.014, 8.644, 1.659], [10.225, 4.986, 1.29], [9.792, 5.772, 3.703], [6.215, 4.83, 5.272], [9.324, 6.983, 8.421], [3.731, 7.444, 2.315], [2.654, 0.192, 4.104], [3.721, 9.99, 1.861], [3.591, 5.142, 5.234], [10.586, 10.027, 1.549], [2.552, 1.442, 6.478], [4.988, 0.345, 3.386], [6.896, 10.759, 0.393], [1.43, 8.974, 2.879], [7.316, 2.104, 6.683], [0.057, 8.12, 7.198], [6.941, 10.47, 4.604], [1.159, 5.125, 5.995], [4.9, 3.845, 3.235], [8.236, 0.664, 2.674], [6.903, 5.511, 7.639], [8.449, 8.935, 0.501], [0.268, 7.543, 9.656], [10.174, 7.462, 1.869], [4.484, 2.758, 5.557], [2.926, 3.77, 7.224], [4.644, 3.446, 0.454], [5.75, 9.08, 10.158], [9.63, 2.535, 3.803], [2.868, 7.43, 9.792], [8.504, 4.307, 6.082], [7.838, 6.713, 5.667], [0.546, 1.473, 4.874], [2.642, 1.816, 10.481], [7.156, 2.104, 10.878], [4.63, 10.308, 8.39], [2.506, 8.774, 7.613], [10.789, 8.125, 4.465], [1.595, 6.748, 0.744], [7.738, 4.64, 11.019], [6.968, 7.166, 10.92], [8.08, 6.202, 2.009]], "P": [[5.375, 10.544, 4.537], [5.588, 9.196, 8.611], [7.345, 5.414, 6.216], [3.683, 2.416, 6.845], [6.574, 0.703, 10.524], [8.489, 2.934, 7.057], [1.017, 7.94, 3.961], [9.646, 5.967, 2.218], [10.353, 8.062, 8.575], [2.563, 5.094, 6.416]], "Si": [[1.328, 8.887, 6.545], [2.49, 6.453, 2.039], [6.824, 8.834, 0.247], [3.924, 1.998, 0.235], [3.32, 7.559, 8.262], [1.056, 9.919, 1.563], [8.775, 2.173, 2.486], [4.625, 8.783, 2.429], [3.346, 0.276, 2.602], [1.758, 0.545, 5.353], [8.033, 3.185, 0.537], [10.095, 1.556, 5.021], [4.597, 4.417, 1.737], [9.434, 8.909, 1.737], [1.533, 7.767, 10.645], [8.323, 10.678, 3.814], [7.095, 5.916, 0.739], [4.855, 4.154, 4.78]]}}, "structure_relaxed_by_dft": {"cubic_cell_side_angstrom": 11.181, "positions_angstrom": {"Li": [[5.987, 0.711, 7.442], [8.398, 5.207, 9.043], [10.614, 5.023, 5.16], [7.708, 7.48, 7.595], [9.07, 7.418, 4.445], [8.339, 10.349, 8.601], [3.727, 0.612, 9.21], [1.217, 1.594, 0.454]], "O": [[1.475, 6.613, 3.358], [9.448, 2.408, 1.003], [8.797, 3.396, 8.471], [4.485, 1.957, 7.987], [3.683, 1.642, 1.819], [9.943, 9.458, 8.908], [1.948, 8.178, 5.207], [6.958, 9.179, 7.941], [3.1, 5.006, 1.938], [1.69, 0.215, 1.805], [1.541, 9.266, 0.166], [1.152, 10.473, 6.181], [4.921, 10.935, 5.891], [9.433, 0.079, 4.904], [4.951, 9.136, 4.044], [5.689, 5.581, 1.422], [9.812, 2.259, 6.48], [7.546, 3.213, 2.162], [7.016, 0.411, 9.193], [8.721, 9.283, 3.153], [5.044, 1.005, 10.694], [3.025, 6.2, 7.454], [4.934, 7.839, 8.215], [6.016, 8.676, 1.662], [10.241, 5.045, 1.222], [9.849, 5.777, 3.657], [6.235, 4.84, 5.331], [9.4, 6.994, 8.434], [3.737, 7.477, 2.342], [2.638, 0.209, 4.109], [3.724, 10.025, 1.882], [3.622, 5.166, 5.263], [10.631, 10.056, 1.525], [2.562, 1.48, 6.461], [4.985, 0.344, 3.404], [6.882, 10.791, 0.41], [1.417, 9.006, 2.89], [7.318, 2.112, 6.739], [0.089, 8.16, 7.241], [6.953, 10.512, 4.58], [1.195, 5.177, 6.019], [4.928, 3.876, 3.264], [8.266, 0.667, 2.673], [6.957, 5.54, 7.671], [8.462, 8.985, 0.498], [0.278, 7.584, 9.696], [10.195, 7.497, 1.849], [4.509, 2.776, 5.584], [2.946, 3.79, 7.228], [4.663, 3.456, 0.488], [5.798, 9.106, 10.177], [9.634, 2.534, 3.841], [2.878, 7.459, 9.818], [8.518, 4.291, 6.118], [7.888, 6.697, 5.674], [0.521, 1.472, 4.915], [2.662, 1.833, 10.531], [7.184, 2.084, 10.956], [4.675, 10.344, 8.418], [2.55, 8.79, 7.619], [10.818, 8.122, 4.464], [1.615, 6.77, 0.747], [7.736, 4.644, 11.08], [6.99, 7.193, 10.974], [8.111, 6.226, 2.007]], "P": [[5.391, 10.586, 4.546], [5.625, 9.228, 8.639], [7.383, 5.416, 6.247], [3.692, 2.431, 6.857], [6.583, 0.701, 10.587], [8.499, 2.934, 7.097], [1.008, 7.97, 3.97], [9.681, 5.999, 2.183], [10.413, 8.084, 8.604], [2.594, 5.126, 6.443]], "Si": [[1.354, 8.925, 6.57], [2.5, 6.482, 2.055], [6.837, 8.867, 0.253], [3.938, 2.01, 0.255], [3.352, 7.58, 8.291], [1.062, 9.947, 1.564], [8.784, 2.188, 2.516], [4.633, 8.816, 2.445], [3.345, 0.277, 2.615], [1.755, 0.554, 5.371], [8.034, 3.192, 0.565], [10.111, 1.55, 5.052], [4.617, 4.439, 1.763], [9.465, 8.952, 1.722], [1.547, 7.788, 10.685], [8.348, 10.716, 3.813], [7.11, 5.938, 0.749], [4.881, 4.175, 4.813]]}}, "run_times": ["melt and quench on the learned potential PET-MAD-S 1.6 (with VASP's single points, to correct its pressure), 6 runs (101 to 104 atoms): 7,236 to 11,469 s each on 4 vCPUs (AMD EPYC).", "r²SCAN+rVV10 relaxation in VASP, 6 runs (101 to 104 atoms): 268 to 1,427 s each on 16 vCPUs (AMD EPYC, Intel Xeon).", "r²SCAN response to a field in VASP, 4 runs (101 to 102 atoms): 631 to 1,847 s each on 16 vCPUs (AMD EPYC, Intel Xeon).", "r²SCAN response to a field in VASP (again, by damped steps, as the Born charges had missed their sum rule), 3 runs (101 to 102 atoms): 1,430 to 2,317 s each on 16 vCPUs (AMD EPYC, Intel Xeon).", "r²SCAN+rVV10 force constants in VASP, 4 runs (101 to 102 atoms): 452 to 843 s each on 16 vCPUs (AMD EPYC, Intel Xeon).", "r²SCAN+rVV10 elastic constants in VASP, 6 runs (101 to 104 atoms): 625 to 1,243 s each on 16 vCPUs (AMD EPYC, Intel Xeon).", "HSE06 levels in VASP, 4 runs (101 to 102 atoms): 145 to 185 s each on 16 vCPUs (AMD EPYC).", "r²SCAN optical spectrum in VASP, 4 runs (101 to 102 atoms): 459 to 785 s each on 16 vCPUs (AMD EPYC, Intel Xeon)."]}